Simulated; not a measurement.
{"fragment": "Ru(dmbd)", "formula": "RuC6H10", "abbreviations": {"dmbd": "2,3-dimethylbutadiene, C6H10"}, "face": "Ru(10-11)", "about": "Part of a network of reactions for the thermal atomic layer deposition of Ru on itself. The slab was cut from the crystal at rev-vdW-DF2's lattice (a = 2.711, c = 4.276 Å), and is 6.5 Å thick, with its lowest 50% of atoms held. In rev-vdW-DF2 its surface energy is 10% above that of the lowest face that was tried, (0001). In rev-vdW-DF2's tests of this slab with Cl, CO and an adatom, a finer k-mesh than the energies' moved an energy of adsorption by up to 0.02 eV (1.0%), a wider cell (where the site was the same) by 0.008 eV (0.4%), and more held layers by 0.09 eV (4.8%), where the percentages are of those energies' mean size.", "method": "Plane-wave PAW DFT. rev-vdW-DF2 made the structures and vibrations, from starts that learned potentials proposed, and r²SCAN+rVV10, optB88-vdW and RPBE are single points on those structures. optB88-vdW is close kin to rev-vdW-DF2, so their agreement shows little, and RPBE has no dispersion, so it binds large fragments too weakly. A star marks what is adsorbed. Each fragment is alone in its cell on a clean face, where a film that grows is crowded and rough. Energies are electronic, with no zero-point energy unless they say so. The slab is Ru56, with its lowest 28 atoms held, in a cell of 0.93 nm² by 25 Å, with a dipole correction. Its k-mesh is 2×2 shifted for structures and 3×3 for energies, which are extrapolated from a Gaussian smearing of 0.2 eV. Each energy had a search for lower electronic states. rev-vdW-DF2's also tested for a magnet, and the other methods have spin only where it found one. Free molecules and solids were relaxed in rev-vdW-DF2 too, in cells and meshes of their own, and each method has one cutoff for them and the slab. Atoms count as bonded within 1.22 times the sum of their covalent radii plus 0.1 Å, and hollows of different stacking aren't told apart. Wavenumbers are with the slab held still, so by the reduced mass the stretch of a bond to one of its atoms is too low, by up to about half where that atom is much the lighter.", "search": "The learned potential PET-MAD relaxed 112 starts, which were made by docking it at random sites. It then tried 96 changes to the lowest. Another learned potential relaxed 144 more starts. DFT relaxed 5 of the proposed structures.", "known_errors": ["Against 9 binding energies of H, O and small molecules on Ru, Rh and Ir, derived from measurements, the mean absolute error was 0.33 eV (29% of the mean size) in rev-vdW-DF2, 0.49 (43%) in r²SCAN+rVV10, 0.33 (29%) in optB88-vdW and 0.29 (25%) in RPBE. In rev-vdW-DF2, all of them were too strong. RPBE's error is mostly that of NH₃ and two alkanes, which it binds too weakly or not at all. In rev-vdW-DF2, 7 differences between them of over 0.2 eV (0.61 on average) were 25% off, and 100% had the right sign. So rev-vdW-DF2 missed our pass mark (0.2 eV and 25%, with differences under 50% off and 85% right in sign). Trends between faces are barely tested. No measured case had a halogen, a precursor or a large ligand, or was on Mo or a compound.", "In all 26 whole reactions that were checked against tabulated enthalpies (of metal halides, carbonyls and RuO₄), all four methods put the way from the gaseous precursor to the film too far uphill, by a mean 1.6 to 1.9 eV a molecule (47% to 57% of the mean size). Their spread doesn't show this error, and how it's shared among the steps is unknown.", "A random 75 early fragments were searched again, about three times as hard and from another seed. In rev-vdW-DF2 that found a state over 0.1 eV lower (3% of a mean formation energy) in 6 of them, by at most 0.8 eV. The larger ones among them had had about 50 to 65 starts on PET-MAD, where later ones have 112."], "first_starts_that_became_something_else_on_PET-MAD": {"RuH2(CH3C(CH)C(CH)CH3)*": 3, "RuH(CH3C(CH2)C(CH2)CH2)*": 3, "RuH2(CH3C(C)C(CH2)CH3)*": 2, "RuH(CH3C(C)C(CH2)CH3)* + H*": 1, "others": 3}, "formation_energy_eV": {"reaction": "Ru(solid) + 6 CH4(g) → Ru(dmbd)* + 7 H2(g)", "rev-vdW-DF2": 4.1, "r²SCAN+rVV10": 4.44, "optB88-vdW": 4.04, "RPBE": 6.3, "range": "2.26 eV, 48% of their mean size (0.40 eV without RPBE)", "signs": "agree"}, "in_rev-vdW-DF2": {"bonded": "Ru to 4 Ru; C to 2 Ru; C to 1 Ru", "bonds_to_the_slab_Å": {"Ru1–Ru(s)": [2.38, 2.43, 2.59, 2.61], "C2–Ru(s)": [2.26, 2.41], "C5–Ru(s)": [2.21]}, "own_bonds_Å": {"C2–C5": 1.46, "C5–C6": 1.52, "C5–C10": 1.46, "Ru1–C11": 2.11, "C10–C11": 1.43, "C10–C14": 1.51}, "bader_charge_e": -0.24, "bader_charges_e": {"Ru1": 0.1, "C2": -0.24, "C5": -0.08, "C6": 0.02, "C10": -0.04, "C11": -0.19, "C14": 0.02}, "work_function_eV": {"clean": 5.2, "with_it": 4.06}, "d_band_centre_of_the_bonded_atoms_when_clean_eV": -1.38, "largest_move_of_a_slab_atom_Å": 0.19, "wavenumbers_cm-1": "41 71 86 127 131 158 181 192 237 243 289 306 354 396 438 444 476 551 656 693 700 829 875 908 954 971 977 999 1006 1153 1184 1278 1329 1349 1353 1377 1400 1405 1422 1426 1431 2866 2882 2884 2938 2943 2970 2998 3016 3019 3049", "poses_and_their_eV_above_it_on_the_structures_mesh": [["Ru to 4 Ru; C to 2 Ru; C to 1 Ru", 0.0], ["Ru to 5 Ru; C to 1 Ru (×3)", 0.05], ["Ru to 4 Ru", 0.18], ["Ru to 4 Ru; C to 1 Ru", 0.19]], "structure_Å": "Ru1 0.00 0.00 1.44; C2 3.52 1.32 1.96; H3 4.54 1.71 2.12; H4 2.73 2.04 2.24; C5 3.35 -0.06 2.38; C6 4.60 -0.78 2.88; H7 4.70 -0.65 3.97; H8 4.59 -1.85 2.65; H9 5.50 -0.36 2.40; C10 2.08 -0.56 2.89; C11 0.99 0.27 3.29; H12 1.16 1.35 3.40; H13 0.30 -0.16 4.03; C14 2.02 -2.01 3.30; H15 2.49 -2.68 2.56; H16 0.98 -2.35 3.43; H17 2.55 -2.15 4.25; Ru(s) 0.91 -1.49 -0.25; Ru(s) 0.87 1.41 -0.27; Ru(s) -1.73 1.36 0.07; Ru(s) -1.72 -1.42 0.08; Ru(s) 3.13 -0.03 0.19; Ru(s) 3.12 2.72 0.03"}, "run_times": ["a search for a fragment's poses with the learned potential PET-MAD (73 atoms): 551 s on 16 vCPUs (AMD EPYC).", "relaxations with a learned potential, and not DFT (73 atoms): 30 s on one shared H100.", "rev-vdW-DF2 relaxation of a slab, 6 runs (56 to 73 atoms): 27 to 594 s each on 16 vCPUs (AMD EPYC, Intel Xeon).", "rev-vdW-DF2 single point on a slab, with a search for lower electronic states, 3 runs (56 to 73 atoms): 19 to 386 s each on 16 vCPUs (AMD EPYC, Intel Xeon).", "r²SCAN+rVV10 single point on a slab, with a search for lower electronic states, 2 runs (56 to 73 atoms): 107 to 433 s each on 16 vCPUs (AMD EPYC, Intel Xeon).", "optB88-vdW single point on a slab, with a search for lower electronic states, 2 runs (56 to 73 atoms): 68 to 161 s each on 16 vCPUs (Intel Xeon).", "RPBE single point on a slab, with a search for lower electronic states, 2 runs (56 to 73 atoms): 29 to 44 s each on 16 vCPUs (AMD EPYC, Intel Xeon).", "rev-vdW-DF2 force constants of an adsorbate by finite differences in the DFT code, 3 runs (73 atoms): 606 to 738 s each on 16 vCPUs (AMD EPYC, Intel Xeon)."]}